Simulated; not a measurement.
{"formula": "Ca3Cu2Au4", "space_group": "C2/m", "property": "relaxed structure and formation energy", "method": {"name": "r²SCAN", "program": "dft", "known_error": "On alloys and other crystals with few anions or none in our tests, it missed measured formation enthalpies by 0.05 eV per atom and volumes by 1.5% on average. Its competing phases and elements may have used any of our builds. Put on one zero, their energies agreed within 0.13 meV per atom in nine of ten, but about one magnetic run in fifty ended in another state."}, "notes": ["A learned potential took the relaxation's first steps, and DFT finished it. No distortion of lower symmetry was looked for, except any that an order of spins or orbitals brings, so the crystal may be unstable against one.", "The values with spin–orbit coupling rest on a further run, with no atom moved. All the others leave it out.", "The hull is built from a list of measured and predicted phases of these elements, in the same method. Most of those were relaxed by a learned potential and then loosely by DFT, which in a few left the potential's cell as it was.", "In our tests the cohesive energies of 22 transition metals missed by 0.4 eV per atom on average, and a compound carries its elements' errors in proportion.", "The states at the Fermi level are averaged over about 0.1 eV.", "A label such as Ca1 counts that element's sites, in the structure's order.", "The formation energy is relative to fcc Ca, fcc Cu and fcc Au.", "Our list of phases has no other structure of this formula, so none was compared."], "values": {"formation_energy_eV_per_atom": -0.595, "energy_above_hull_meV_per_atom": 45, "cohesive_energy_eV_per_atom": 3.68, "band_gap_eV": 0.0, "states_at_fermi_level_per_eV_per_atom": 0.33, "unenhanced_sommerfeld_coefficient_mJ_per_K2_per_mol_of_atoms": 0.79, "density_g_per_cm3": 9.01, "volume_Å3_per_atom": 21.2, "magnetic_order": "none", "formation_energy_with_spin_orbit_eV_per_atom": -0.6, "band_gap_with_spin_orbit_eV": 0.0, "states_at_fermi_level_with_spin_orbit_per_eV_per_atom": 0.34, "dimensions_of_bonding": 3, "is_polar": false, "nearest_neighbours_Å": {"Cu–Au": 2.54, "Ca–Au": 3.07}, "neighbours": {"Ca1": "8 Au (4 at 3.12, 2 at 3.23 and 2 at 3.27 Å) and 4 Cu at 3.59 Å", "Ca2": "8 Au at 3.07 to 3.21 Å, 4 Cu (1 at 3.09 and 3 at 3.12 Å) and 1 Ca at 3.49 Å", "Cu": "4 Au (1 at 2.54, 2 at 2.55 and 1 at 2.73 Å), 6 Ca (1 at 3.09, 3 at 3.12 and 2 at 3.59 Å) and 2 Cu at 3.56 Å", "Au1": "3 Cu (2 at 2.55 and 1 at 2.73 Å), 1 Au at 2.85 Å and 6 Ca (2 at 3.20, 3 at 3.21 and 1 at 3.27 Å)", "Au2": "1 Cu at 2.54 Å, 2 Au at 2.79 Å and 6 Ca at 3.07 to 3.23 Å"}, "lowest_mixture_of_other_formulas": [{"formula": "Ca7Au10", "space_group": "Cmce", "share_of_atoms": 0.63, "formation_energy_eV_per_atom": -0.817, "structure_is_by_analogy": true}, {"formula": "Cu", "share_of_atoms": 0.222}, {"formula": "CaAu", "space_group": "P2_1/m", "share_of_atoms": 0.148, "formation_energy_eV_per_atom": -0.853, "structure_is_by_analogy": true}], "energy_above_that_mixture_meV_per_atom": 45}, "structure": {"cell": {"a": 10.47, "b": 4.563, "c": 8.572, "beta": 111.32}, "sites": [["Ca", "2a", 0, 0, 0], ["Ca", "4i", 0.3581, 0, 0.3128], ["Cu", "4i", 0.3375, 0, 0.6633], ["Au", "4i", 0.0883, 0, 0.4069], ["Au", "4i", 0.2824, 0, 0.928]], "relaxed_in": "r²SCAN", "before_relaxation": {"source": "a calculated one from the Alexandria database", "space_group": "C2/m", "cell": {"a": 10.562, "b": 4.628, "c": 8.698, "beta": 111.98}, "sites": [["Ca", "2a", 0, 0, 0], ["Ca", "4i", 0.3557, 0, 0.3141], ["Cu", "4i", 0.341, 0, 0.6675], ["Au", "4i", 0.0865, 0, 0.4058], ["Au", "4i", 0.2826, 0, 0.9288]]}}, "notes_on_the_results": {"notes": ["No lower state came from starting with parallel spins."]}, "run_times": {"relaxation_and_ground_state": ["The learned potential PET-MAD, first guess at the structure, which DFT may not use (9 atoms): 15 s on 4 vCPUs (AMD EPYC).", "r²SCAN single point, 2 runs (9 atoms): 16 s (64 k-points, spin-polarised) and 17 s (192 k-points, light settings) on 4 vCPUs (AMD EPYC).", "r²SCAN single point, 3 runs (9 atoms): from 6 s (192 k-points, spin-polarised, light settings) to 13 s (480 k-points) on 16 vCPUs (AMD EPYC), summing to 29 s.", "r²SCAN relaxation, 2 runs (9 atoms, 5 steps): 12 s (192 k-points) and 22 s (480 k-points) on 16 vCPUs (AMD EPYC).", "r²SCAN single point with band energies (9 atoms, 240 k-points, bands at 314 k-points): 21 s on 16 vCPUs (AMD EPYC).", "r²SCAN single point with density of states (9 atoms, 98 k-points, 784-point k-mesh for the density of states): 14 s on 16 vCPUs (AMD EPYC).", "r²SCAN+SOC single point with density of states (9 atoms, 98 k-points, 784-point k-mesh for the density of states): 47 s on 16 vCPUs (AMD EPYC).", "Together these used 42 vCPU-minutes."]}}